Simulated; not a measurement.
{"series": "recombinative desorption, as the reaction changes (crystal: InSb; face: (110); cover of the other sites: none; site: two bonded surface atoms)", "what_changes": "the reaction", "about": "These values are gathered from the members' own records, and the series may have further members that aren't given here. A pair of members is compared in the methods that have both. The methods disagree on it if two put it in opposite orders, each by more than any stated margin, and it's otherwise too close to tell if one is within that margin. Signs are counted likewise. A percentage is null where the mean size is within the margin. Agreement between methods doesn't show that they're right.", "quantities": [{"quantity": "the barrier from the lowest earlier minimum on the surface to the saddle, in eV", "methods_and_checks": ["Plane-wave PAW DFT on slabs in the DFT code, with no zero-point terms. A learned potential proposed the structures, r²SCAN+rVV10 converged them, and any other method is a single point on those. This sort of step missed our check against measurements. Against 6 measured barriers to the desorption of H₂ from Si, Ge and diamond, and of HCl and HBr from Ge, with zero-point terms added and the lowest of our mechanisms for each, r²SCAN+rVV10 was off by 0.33 eV on average (15% of their mean size), and too high in 4. On the same structures the error was 0.34 eV (15%) in HSE06-D3(BJ), 0.43 eV (19%) in rev-vdW-DF2, 0.49 eV (21%) in RPBE. Of 8 differences over 0.3 eV between those cases, r²SCAN+rVV10 had the right sign in 8, and was off by 0.63 eV (39%) on average. Most of the references rest on desorption peaks with an assumed prefactor, and are uncertain by about 15%. The largest misses, on diamond, are each for one mechanism. RPBE has no dispersion term, so can put a state that dispersion binds, as it does a large adsorbed molecule, far too high. The methods' agreement is therefore also counted without it."], "members": [{"member": "CH₃* + H* → CH₄(g), at two bonded surface atoms (In–CH₃ and Sb–H)", "r²SCAN+rVV10": 1.31, "HSE06-D3(BJ)": 1.42, "rev-vdW-DF2": 1.23, "RPBE": 1.27, "ωB97M-V": 1.64}, {"member": "Cl* + H* → HCl(g), at two bonded surface atoms (In–Cl and Sb–H)", "r²SCAN+rVV10": 1.11, "HSE06-D3(BJ)": 1.22, "rev-vdW-DF2": 0.98, "RPBE": 0.98, "ωB97M-V": 1.47}, {"member": "C₂H₅* + H* → C₂H₆(g), at two bonded surface atoms (In–C₂H₅ and Sb–H)", "r²SCAN+rVV10": 1.22, "HSE06-D3(BJ)": 1.33, "rev-vdW-DF2": 1.16, "RPBE": 1.23, "ωB97M-V": 1.54}, {"member": "H* + H* → H₂(g), at two bonded surface atoms (In–H and Sb–H)", "r²SCAN+rVV10": 1.12, "HSE06-D3(BJ)": 1.22, "rev-vdW-DF2": 1.02, "RPBE": 1.02, "ωB97M-V": 1.46}], "agreement": {"margin": 0.03, "all methods but RPBE": {"on_each_member's_sign": {"agree": 4, "disagree": 0}, "on_each_pair's_order": {"agree": 5, "disagree": 0, "too_close_to_tell": 1}}, "all methods": {"on_each_member's_sign": {"agree": 4, "disagree": 0}, "on_each_pair's_order": {"agree": 5, "disagree": 0, "too_close_to_tell": 1}}, "HSE06-D3(BJ) against r²SCAN+rVV10": {"on_each_member's_sign": {"agree": 4, "disagree": 0}, "on_each_pair's_order": {"agree": 5, "disagree": 0, "too_close_to_tell": 1}, "mean_difference": 0.107, "mean_absolute_difference_as_percent_of_the_mean_size": 9.0, "mean_absolute_difference_in_changes_between_members_as_percent_of_their_mean_size": 4.3}, "rev-vdW-DF2 against r²SCAN+rVV10": {"on_each_member's_sign": {"agree": 4, "disagree": 0}, "on_each_pair's_order": {"agree": 5, "disagree": 0, "too_close_to_tell": 1}, "mean_difference": -0.0925, "mean_absolute_difference_as_percent_of_the_mean_size": 7.8, "mean_absolute_difference_in_changes_between_members_as_percent_of_their_mean_size": 32.9}, "ωB97M-V against r²SCAN+rVV10": {"on_each_member's_sign": {"agree": 4, "disagree": 0}, "on_each_pair's_order": {"agree": 5, "disagree": 0, "too_close_to_tell": 1}, "mean_difference": 0.337, "mean_absolute_difference_as_percent_of_the_mean_size": 28.4, "mean_absolute_difference_in_changes_between_members_as_percent_of_their_mean_size": 18.6}, "RPBE against r²SCAN+rVV10": {"on_each_member's_sign": {"agree": 4, "disagree": 0}, "on_each_pair's_order": {"agree": 5, "disagree": 0, "too_close_to_tell": 1}, "mean_difference": -0.065, "mean_absolute_difference_as_percent_of_the_mean_size": 5.9, "mean_absolute_difference_in_changes_between_members_as_percent_of_their_mean_size": 68.6}}}, {"quantity": "the largest rise on the whole way from the reactants to the products, any desorption included, in eV", "methods_and_checks": ["Plane-wave PAW DFT on slabs in the DFT code, with no zero-point terms. A learned potential proposed the structures, r²SCAN+rVV10 converged them, and any other method is a single point on those. This sort of step missed our check against measurements. Against 6 measured barriers to the desorption of H₂ from Si, Ge and diamond, and of HCl and HBr from Ge, with zero-point terms added and the lowest of our mechanisms for each, r²SCAN+rVV10 was off by 0.33 eV on average (15% of their mean size), and too high in 4. On the same structures the error was 0.34 eV (15%) in HSE06-D3(BJ), 0.43 eV (19%) in rev-vdW-DF2, 0.49 eV (21%) in RPBE. Of 8 differences over 0.3 eV between those cases, r²SCAN+rVV10 had the right sign in 8, and was off by 0.63 eV (39%) on average. Most of the references rest on desorption peaks with an assumed prefactor, and are uncertain by about 15%. The largest misses, on diamond, are each for one mechanism. RPBE has no dispersion term, so can put a state that dispersion binds, as it does a large adsorbed molecule, far too high. The methods' agreement is therefore also counted without it."], "members": [{"member": "CH₃* + H* → CH₄(g), at two bonded surface atoms (In–CH₃ and Sb–H)", "r²SCAN+rVV10": 1.31, "HSE06-D3(BJ)": 1.42, "rev-vdW-DF2": 1.23, "RPBE": 1.27, "ωB97M-V": 1.64}, {"member": "Cl* + H* → HCl(g), at two bonded surface atoms (In–Cl and Sb–H)", "r²SCAN+rVV10": 1.11, "HSE06-D3(BJ)": 1.22, "rev-vdW-DF2": 0.98, "RPBE": 0.98, "ωB97M-V": 1.47}, {"member": "C₂H₅* + H* → C₂H₆(g), at two bonded surface atoms (In–C₂H₅ and Sb–H)", "r²SCAN+rVV10": 1.22, "HSE06-D3(BJ)": 1.33, "rev-vdW-DF2": 1.16, "RPBE": 1.23, "ωB97M-V": 1.54}, {"member": "H* + H* → H₂(g), at two bonded surface atoms (In–H and Sb–H)", "r²SCAN+rVV10": 1.12, "HSE06-D3(BJ)": 1.22, "rev-vdW-DF2": 1.02, "RPBE": 1.02, "ωB97M-V": 1.46}], "agreement": {"margin": 0.03, "all methods but RPBE": {"on_each_member's_sign": {"agree": 4, "disagree": 0}, "on_each_pair's_order": {"agree": 5, "disagree": 0, "too_close_to_tell": 1}}, "all methods": {"on_each_member's_sign": {"agree": 4, "disagree": 0}, "on_each_pair's_order": {"agree": 5, "disagree": 0, "too_close_to_tell": 1}}, "HSE06-D3(BJ) against r²SCAN+rVV10": {"on_each_member's_sign": {"agree": 4, "disagree": 0}, "on_each_pair's_order": {"agree": 5, "disagree": 0, "too_close_to_tell": 1}, "mean_difference": 0.107, "mean_absolute_difference_as_percent_of_the_mean_size": 9.0, "mean_absolute_difference_in_changes_between_members_as_percent_of_their_mean_size": 4.3}, "rev-vdW-DF2 against r²SCAN+rVV10": {"on_each_member's_sign": {"agree": 4, "disagree": 0}, "on_each_pair's_order": {"agree": 5, "disagree": 0, "too_close_to_tell": 1}, "mean_difference": -0.0925, "mean_absolute_difference_as_percent_of_the_mean_size": 7.8, "mean_absolute_difference_in_changes_between_members_as_percent_of_their_mean_size": 32.9}, "ωB97M-V against r²SCAN+rVV10": {"on_each_member's_sign": {"agree": 4, "disagree": 0}, "on_each_pair's_order": {"agree": 5, "disagree": 0, "too_close_to_tell": 1}, "mean_difference": 0.337, "mean_absolute_difference_as_percent_of_the_mean_size": 28.4, "mean_absolute_difference_in_changes_between_members_as_percent_of_their_mean_size": 18.6}, "RPBE against r²SCAN+rVV10": {"on_each_member's_sign": {"agree": 4, "disagree": 0}, "on_each_pair's_order": {"agree": 5, "disagree": 0, "too_close_to_tell": 1}, "mean_difference": -0.065, "mean_absolute_difference_as_percent_of_the_mean_size": 5.9, "mean_absolute_difference_in_changes_between_members_as_percent_of_their_mean_size": 68.6}}}, {"quantity": "the reaction energy, in eV", "methods_and_checks": ["Plane-wave PAW DFT on slabs in the DFT code, with no zero-point terms. A learned potential proposed the structures, r²SCAN+rVV10 converged them, and any other method is a single point on those. This sort of step missed our check against measurements. Against 6 measured barriers to the desorption of H₂ from Si, Ge and diamond, and of HCl and HBr from Ge, with zero-point terms added and the lowest of our mechanisms for each, r²SCAN+rVV10 was off by 0.33 eV on average (15% of their mean size), and too high in 4. On the same structures the error was 0.34 eV (15%) in HSE06-D3(BJ), 0.43 eV (19%) in rev-vdW-DF2, 0.49 eV (21%) in RPBE. Of 8 differences over 0.3 eV between those cases, r²SCAN+rVV10 had the right sign in 8, and was off by 0.63 eV (39%) on average. Most of the references rest on desorption peaks with an assumed prefactor, and are uncertain by about 15%. The largest misses, on diamond, are each for one mechanism. RPBE has no dispersion term, so can put a state that dispersion binds, as it does a large adsorbed molecule, far too high. The methods' agreement is therefore also counted without it."], "members": [{"member": "CH₃* + H* → CH₄(g), at two bonded surface atoms (In–CH₃ and Sb–H)", "r²SCAN+rVV10": -0.7, "HSE06-D3(BJ)": -0.63, "rev-vdW-DF2": -0.78, "RPBE": -1.1, "ωB97M-V": -0.57}, {"member": "Cl* + H* → HCl(g), at two bonded surface atoms (In–Cl and Sb–H)", "r²SCAN+rVV10": 0.99, "HSE06-D3(BJ)": 1.03, "rev-vdW-DF2": 0.84, "RPBE": 0.51, "ωB97M-V": 1.05}, {"member": "C₂H₅* + H* → C₂H₆(g), at two bonded surface atoms (In–C₂H₅ and Sb–H)", "r²SCAN+rVV10": -0.7, "HSE06-D3(BJ)": -0.63, "rev-vdW-DF2": -0.76, "RPBE": -1.17, "ωB97M-V": -0.59}, {"member": "H* + H* → H₂(g), at two bonded surface atoms (In–H and Sb–H)", "r²SCAN+rVV10": -0.32, "HSE06-D3(BJ)": -0.25, "rev-vdW-DF2": -0.43, "RPBE": -0.58, "ωB97M-V": -0.18}], "agreement": {"margin": 0.03, "all methods but RPBE": {"on_each_member's_sign": {"agree": 4, "disagree": 0}, "on_each_pair's_order": {"agree": 5, "disagree": 0, "too_close_to_tell": 1}}, "all methods": {"on_each_member's_sign": {"agree": 4, "disagree": 0}, "on_each_pair's_order": {"agree": 5, "disagree": 0, "too_close_to_tell": 1}}, "HSE06-D3(BJ) against r²SCAN+rVV10": {"on_each_member's_sign": {"agree": 4, "disagree": 0}, "on_each_pair's_order": {"agree": 5, "disagree": 0, "too_close_to_tell": 1}, "mean_difference": 0.0625, "mean_absolute_difference_as_percent_of_the_mean_size": 9.2, "mean_absolute_difference_in_changes_between_members_as_percent_of_their_mean_size": 1.7}, "rev-vdW-DF2 against r²SCAN+rVV10": {"on_each_member's_sign": {"agree": 4, "disagree": 0}, "on_each_pair's_order": {"agree": 5, "disagree": 0, "too_close_to_tell": 1}, "mean_difference": -0.1, "mean_absolute_difference_as_percent_of_the_mean_size": 14.8, "mean_absolute_difference_in_changes_between_members_as_percent_of_their_mean_size": 5.5}, "ωB97M-V against r²SCAN+rVV10": {"on_each_member's_sign": {"agree": 4, "disagree": 0}, "on_each_pair's_order": {"agree": 5, "disagree": 0, "too_close_to_tell": 1}, "mean_difference": 0.11, "mean_absolute_difference_as_percent_of_the_mean_size": 16.2, "mean_absolute_difference_in_changes_between_members_as_percent_of_their_mean_size": 4.8}, "RPBE against r²SCAN+rVV10": {"on_each_member's_sign": {"agree": 4, "disagree": 0}, "on_each_pair's_order": {"agree": 5, "disagree": 0, "too_close_to_tell": 1}, "mean_difference": -0.403, "mean_absolute_difference_as_percent_of_the_mean_size": 59.4, "mean_absolute_difference_in_changes_between_members_as_percent_of_their_mean_size": 13.4}}}]}